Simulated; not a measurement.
{"formula": "CaRuO4", "space_group": "I4_1/amd", "property": "shifts of the vibrations at Γ with pressure", "method": {"name": "harmonic modes at Γ, from force constants by displacements in r²SCAN, in cells with 2% less and more volume, with the shape and atoms relaxed, in the same magnetic order", "program": "The DFT code, with our own scripts for the modes and their slopes", "known_error": "We haven't tested a magnet's slopes against measurement, but in 14 insulators without moments, half of 62 measured slopes, all under 10 cm⁻¹ per GPa, were met within 0.4."}, "notes": ["A Grüneisen parameter is −d ln ν/d ln V, and a slope is that times the frequency over the bulk modulus, both at zero pressure and 0 K.", "Under 50 cm⁻¹ neither a Grüneisen parameter nor a slope counts as a value, since a small error in the forces can change them much.", "In our tests, two codes' Grüneisen parameters differed by up to 0.15 for lines above 170 cm⁻¹, and mostly by up to 0.4 for those from 90 to 150, and none under 90 was compared. For a line near 90 cm⁻¹ that pressure softens fast, they were −5.9 and −4.4.", "Polar modes are taken at their transverse frequencies.", "The remaining notes are on the crystal's structure and ground state.", "r²SCAN can choose the wrong magnetic order, or give one to a crystal that really has none."], "caution": "The crystal's structure or ground state is in some doubt; see the notes after the results.", "values": {"highest_mode_slope_cm-1_per_GPa": 6.8, "highest_mode_gruneisen_parameter": 0.59, "least_gruneisen_parameter_of_modes_from_50_cm-1": -1.1, "modes": [{"frequency_cm-1": 48, "symmetry": "B1u", "allowed_in": "neither Raman nor infrared", "gruneisen_parameter": null, "slope_cm-1_per_GPa": null, "kinetic_energy_and_motion": "O 100%; turns RuO₄ groups"}, {"frequency_cm-1": 91, "symmetry": "Eg", "allowed_in": "Raman", "gruneisen_parameter": -0.7, "slope_cm-1_per_GPa": -0.8, "kinetic_energy_and_motion": "Ru 52%, O 43%; shifts RuO₄ groups"}, {"frequency_cm-1": 110, "symmetry": "Eg", "allowed_in": "Raman", "gruneisen_parameter": 0.1, "slope_cm-1_per_GPa": 0.1, "kinetic_energy_and_motion": "O 67%, Ca 21%; turns RuO₄ groups"}, {"frequency_cm-1": 121, "symmetry": "B1g", "allowed_in": "Raman", "gruneisen_parameter": 1.3, "slope_cm-1_per_GPa": 2.1, "kinetic_energy_and_motion": "Ru 61%, Ca 23%, O 16%; shifts RuO₄ groups"}, {"frequency_cm-1": 137, "symmetry": "A2u", "allowed_in": "infrared", "gruneisen_parameter": 2.4, "slope_cm-1_per_GPa": 4.3, "kinetic_energy_and_motion": "O 62%, Ca 36%"}, {"frequency_cm-1": 144, "symmetry": "A2g", "allowed_in": "neither Raman nor infrared", "gruneisen_parameter": -1.1, "slope_cm-1_per_GPa": -2.0, "kinetic_energy_and_motion": "O 100%; turns RuO₄ groups"}, {"frequency_cm-1": 164, "symmetry": "Eu", "allowed_in": "infrared", "gruneisen_parameter": 0.5, "slope_cm-1_per_GPa": 1.1, "kinetic_energy_and_motion": "O 50%, Ca 27%, Ru 23%"}, {"frequency_cm-1": 204, "symmetry": "Eu", "allowed_in": "infrared", "gruneisen_parameter": -0.95, "slope_cm-1_per_GPa": -2.6, "kinetic_energy_and_motion": "O 82%; bends RuO₄ groups"}, {"frequency_cm-1": 206, "symmetry": "B1g", "allowed_in": "Raman", "gruneisen_parameter": 2.58, "slope_cm-1_per_GPa": 7.0, "kinetic_energy_and_motion": "Ca 72%, O 19%"}, {"frequency_cm-1": 209, "symmetry": "B2g", "allowed_in": "Raman", "gruneisen_parameter": -0.88, "slope_cm-1_per_GPa": -2.4, "kinetic_energy_and_motion": "O 100%; bends RuO₄ groups"}, {"frequency_cm-1": 225, "symmetry": "Eg", "allowed_in": "Raman", "gruneisen_parameter": 3.72, "slope_cm-1_per_GPa": 11.0, "kinetic_energy_and_motion": "Ca 74%"}, {"frequency_cm-1": 235, "symmetry": "Eu", "allowed_in": "infrared", "gruneisen_parameter": 3.4, "slope_cm-1_per_GPa": 10.5, "kinetic_energy_and_motion": "O 51%, Ca 43%"}, {"frequency_cm-1": 270, "symmetry": "A2u", "allowed_in": "infrared", "gruneisen_parameter": 0.98, "slope_cm-1_per_GPa": 3.5, "kinetic_energy_and_motion": "Ca 44%, Ru 31%, O 25%"}, {"frequency_cm-1": 274, "symmetry": "A1u", "allowed_in": "neither Raman nor infrared", "gruneisen_parameter": 0.0, "slope_cm-1_per_GPa": 0.0, "kinetic_energy_and_motion": "O 100%; bends RuO₄ groups"}, {"frequency_cm-1": 281, "symmetry": "Eg", "allowed_in": "Raman", "gruneisen_parameter": 0.2, "slope_cm-1_per_GPa": 0.7, "kinetic_energy_and_motion": "O 91%; bends RuO₄ groups"}, {"frequency_cm-1": 284, "symmetry": "B1g", "allowed_in": "Raman", "gruneisen_parameter": 0.4, "slope_cm-1_per_GPa": 1.5, "kinetic_energy_and_motion": "O 80%; bends RuO₄ groups"}, {"frequency_cm-1": 305, "symmetry": "A1g", "allowed_in": "Raman", "gruneisen_parameter": 0.34, "slope_cm-1_per_GPa": 1.3, "kinetic_energy_and_motion": "O 100%; bends RuO₄ groups"}, {"frequency_cm-1": 364, "symmetry": "B2u", "allowed_in": "neither Raman nor infrared", "gruneisen_parameter": 0.56, "slope_cm-1_per_GPa": 2.7, "kinetic_energy_and_motion": "O 100%; bends RuO₄ groups"}, {"frequency_cm-1": 776, "symmetry": "Eu", "allowed_in": "infrared", "gruneisen_parameter": 0.63, "slope_cm-1_per_GPa": 6.5, "kinetic_energy_and_motion": "O 85%; stretches Ru–O antisymmetrically"}, {"frequency_cm-1": 801, "symmetry": "A2u", "allowed_in": "infrared", "gruneisen_parameter": 0.58, "slope_cm-1_per_GPa": 6.1, "kinetic_energy_and_motion": "O 82%, Ru 17%; stretches Ru–O antisymmetrically"}, {"frequency_cm-1": 802, "symmetry": "B1g", "allowed_in": "Raman", "gruneisen_parameter": 0.64, "slope_cm-1_per_GPa": 6.7, "kinetic_energy_and_motion": "O 85%; stretches Ru–O antisymmetrically"}, {"frequency_cm-1": 804, "symmetry": "Eg", "allowed_in": "Raman", "gruneisen_parameter": 0.6, "slope_cm-1_per_GPa": 6.3, "kinetic_energy_and_motion": "O 86%; stretches Ru–O antisymmetrically"}, {"frequency_cm-1": 856, "symmetry": "B2u", "allowed_in": "neither Raman nor infrared", "gruneisen_parameter": 0.57, "slope_cm-1_per_GPa": 6.4, "kinetic_energy_and_motion": "O 100%; stretches Ru–O symmetrically"}, {"frequency_cm-1": 885, "symmetry": "A1g", "allowed_in": "Raman", "gruneisen_parameter": 0.59, "slope_cm-1_per_GPa": 6.8, "kinetic_energy_and_motion": "O 100%; stretches Ru–O symmetrically"}], "bulk_modulus_GPa": 76, "percent_change_of_axes_for_1_percent_of_volume": {"a": 0.4, "c": 0.21}}, "structure": {"origin_choice": 2, "cell": {"a": 7.367, "c": 6.514}, "sites": [["Ca", "4a", 0, 0.75, 0.125], ["Ru", "4b", 0, 0.25, 0.375], ["O", "16h", 0, 0.0651, 0.2021]], "relaxed_in": "r²SCAN", "starting_structure": "a calculated one from the Alexandria database"}, "ground_state": {"method": "r²SCAN", "program": "dft", "energy_above_hull_meV_per_atom": 57, "magnetic_order": "antiferromagnetic"}, "notes_on_the_results": {"notes": ["A separate calculation of its harmonic spectrum, by frozen waves, found no imaginary mode at its own wavevectors.", "The remaining notes are on the crystal's structure and ground state.", "Another structure of this formula, one from OQMD in space group Pbcn, lies 53 meV per atom below the crystal.", "Without a U, the gap in r²SCAN of a compound with moments on an open d shell can be several times too narrow.", "The ground state leaves out spin–orbit coupling, which is strong on Ru, and can change or remove the moments, and with them the order and any gap."]}, "run_times": {"this_property": ["r²SCAN relaxation in a fixed cell, 5 runs (12 atoms, 6×6×6 k-mesh, spin-polarised): from 10 s (1 step) to 21 s (3 steps) on 16 vCPUs (AMD EPYC), summing to 84 s.", "r²SCAN finite-difference Γ-point phonons with their ground state, 4 runs (12 atoms, spin-polarised): from 3.1 min (5×5×5 k-mesh) to 9.6 min (8×8×8 k-mesh) on 16 vCPUs (Intel Xeon), summing to 29 min.", "Together these used 8.2 vCPU-hours."]}}